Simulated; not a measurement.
{"formula": "Li4WO5", "space_group": "P-1", "property": "point defect", "of": {"defect": "Tb on Li's site", "site": ["Li", "2i", 0.0703, 0.1929, 0.6977]}, "method": {"name": "r²SCAN supercell at one k-point, searched from several starting structures in PBEsol, corrected for its size, and set against HSE06's band edges, with the 4f electrons of Tb held in the core, as many as Tb³⁺ has", "program": "VASP 6.6.1, with our DFT code for the band edges and the permittivity, and pydefect 0.10.1 for the correction", "known_error": "This sort of defect wasn't checked systematically, but donors' levels deeper than 0.1 eV were 0.4 eV from measured ones on average, and anion vacancies' 0.6 eV; any level at which the 4f shell of Tb gains or loses an electron is missing, and so is any charge that needs one; formation energies were 0.5 eV off for Schottky and Frenkel pairs, nearly all in halides, and a like calculation of neutral oxygen vacancies was 0.8 eV off."}, "notes": ["The competing phases have Tb only as trivalent, so a real phase with another valence could raise the defect's least cost.", "The 4f electrons of Tb are held in the core, so any band edge, level or trapping that they would bring is left out.", "Only the nearest neighbours are listed, so longer bonds may be left out. In such a compound of W, HSE06's gap may be too wide as well as too narrow, and the levels' depths err with it. The edges' error also passes into the formation energies of charged states, and of those with a shallow or localised carrier.", "The remaining notes are on the crystal's structure and ground state.", "In a wide-gap oxide of Ti, V, Nb, Ta, Mo or W, the gap in r²SCAN is typically 0 to 15% below the measured edge of absorption, by our tests."], "caution": "Some of these results are doubtful; see the notes after them.", "structure": {"cell": {"a": 5.059, "b": 5.094, "c": 7.703, "alpha": 108.5, "beta": 101.8, "gamma": 101.29}, "sites": [["Li", "1a", 0, 0, 0], ["Li", "1f", 0.5, 0, 0.5], ["Li", "2i", 0.0703, 0.1929, 0.6977], ["Li", "2i", 0.1945, 0.3846, 0.3893], ["Li", "2i", 0.2788, 0.5965, 0.0982], ["W", "2i", 0.3917, 0.7795, 0.7821], ["O", "2i", 0.0737, 0.6094, 0.8451], ["O", "2i", 0.1663, 0.8118, 0.5722], ["O", "2i", 0.2779, 0.0107, 0.249], ["O", "2i", 0.3684, 0.1752, 0.9583], ["O", "2i", 0.4494, 0.4313, 0.664]], "relaxed_in": "r²SCAN", "starting_structure": "a calculated one from the Open Quantum Materials Database"}, "values": {"host_band_gap_eV": 5.06, "stable_charges": [2, 1, -2], "further_charges_may_be_stable": true, "transition_levels": [{"charges": "+2/+1", "above_valence_band_eV": 3.53, "below_conduction_band_eV": 1.53, "kind": "electron localised at the defect"}, {"charges": "+1/-2", "above_valence_band_eV": null, "below_conduction_band_eV": null}], "formation_energy_with_fermi_level_at_valence_band_top_eV": {"+2": -5.95, "+1": -2.42, "0": 1.96, "-1": 6.26, "-2": 10.36}, "formation_energy_with_fermi_level_in_mid_gap_eV": -0.89, "growth_for_these_energies": {"favours_the_defect": "most", "chemical_potentials_from_elements_at_0_K_eV": {"Tb": -3.73, "Li": -1.03}, "in_equilibrium_with": ["elemental W", "solid Li₆WO₆ from OQMD", "solid Tb₂O₃ from the Materials Project"]}, "unpaired_electrons_outside_4f_shells": {"+2": 0, "+1": 1, "-2": 0}, "capture_of_a_carrier": {"charge_before": 1, "captures": "hole", "zero_phonon_line_eV": 3.53, "relaxation_energy_eV": 1.16, "mean_phonon_energy_meV": 74, "huang_rhys_factor": 15.7, "classical_barrier_to_nonradiative_capture_eV": 1.21, "emission_peak_if_radiative_eV": 2.37, "emission_width_at_300_K_eV": 0.73}}, "ground_state": {"method": "r²SCAN", "program": "our DFT code", "energy_above_hull_meV_per_atom": 0, "magnetic_order": "none"}, "notes_on_the_results": {"notes": ["Charges from +2 to −4 were calculated, in a supercell of 100 atoms whose images lie 10.1 Å apart. There, at one mean-value k-point, away from Γ, VASP relaxed 29 defect structures with PBEsol, and then, with r²SCAN, the best at each charge that the defect held. A relaxation stops, often at its first step in the second functional, once it is predicted to gain under 4 meV more in the first or 8 meV in the second, and that gain is counted. One that runs out of steps may have up to 50 meV left. The size correction (after Kumagai and Oba) uses a static permittivity of 15 to 23 by axis. Of three sites it is on the one that is lowest at a charge of +2, by 0.33 and 0.66 eV in PBEsol. Its other charges were started only there, and on another site its levels may differ. Of the five sites that Li has, only three were calculated.", "Aligned by the mean electrostatic potential, HSE06's valence-band top lies 0.77 eV below r²SCAN's, and its conduction-band bottom 0.41 eV above r²SCAN's, whose gap is 3.87 eV with the supercell's settings. These values leave out spin–orbit coupling, which narrows the ground state's gap by 0.07 eV. Unless it is said below, a deep level stays put while those edges move, so its depth changes by that edge's shift.", "At the level (+2/+1) the electron is localised on a single W (one with 6 O neighbours). Its energy is taken from the orbital that it fills, in the distorted cell with that orbital empty, since r²SCAN would spread it out, and moves with the conduction-band bottom from r²SCAN to HSE06. The level (+1/−2) isn't settled, since if the localised electron comes out too deep, it comes out too near the conduction band. The crossing (+2/−2) doesn't depend on that, and lies 4.08 eV above the valence-band top.", "At a charge of +2, it has 6 O at 2.15 to 2.28 Å, where Li had 6 O at 2.05 to 2.29 Å. At a charge of −2, it has 6 O at 2.17 to 2.27 Å, where Li had 6 O at 2.05 to 2.29 Å. At a charge of −4, it has 6 O at 2.14 to 2.27 Å, where Li had 6 O at 2.05 to 2.29 Å. At a charge of +1 the defect has the localised electron. 67% of its orbital is on one W, with 18% in all on two O nearby. The W's 6 bonds to O, of 1.80 to 2.20 Å, lengthen by between 0.00 and 0.10 Å.", "At a charge of +1 the defect can capture a hole from the valence-band top, which frees 3.53 eV. The atoms then move, by 2.4 amu^½ Å in mass-weighted distance, and give 1.16 eV to phonons, so the emission peaks at 2.37 eV. Of that relaxation, 0.36 eV is the correction for the cell's size, mostly for the ions' polarisation beyond it. The motion and its forces are only those within the cell. By the forces that set off that motion, the phonons' mean energy is 74 meV, and so the Huang–Rhys factor is 16. That makes the band 0.69 eV wide at half its height in the cold, and 0.73 eV at 300 K. The two states' parabolas cross 1.2 eV up, which is the classical barrier to capture without light. Any error in HSE06's gap passes into these energies. Stiff modes rule the phonons' mean energy, so the Huang–Rhys factor is a lower bound. This isn't the light of a transition within Tb's own d or f shells, which wasn't calculated. The hole is taken from its band's edge, though by this method it first traps itself in this crystal, by 0.96 eV, which would lower the zero-phonon line by as much. In our tests in GaN, this method's emission peaks were 0.15 to 0.9 eV too low.", "At a charge of −4, but for the move of the conduction-band bottom to HSE06's, electrons are bound hardly more deeply than in the perfect crystal, if at all, and may lie on the host. So that charge isn't counted. By this method an electron also traps itself in the perfect crystal, by 0.86 eV, so no more than the rest of its depth binds it to the defect. Whether a charge more negative than −2 is stable isn't known, since that turns on an energy that this method can't give.", "These numbers aren't settled, and are only for information. With the Fermi level at the valence-band top, the formation energy came out at 14.78 eV at a charge of −3 and 18.90 eV at −4. Counted from the valence-band top, the runs put the level (+1/−2) at 4.26 eV and the level (−2/−4) at 4.27 eV.", "O₂ is taken as no richer than at 1000 K and 1 bar, and all else is at 0 K. With the Fermi level less than 2.98 eV above the valence-band top its energy is below zero, so it would form until it had pushed the Fermi level back.", "The remaining notes are on the crystal's structure and ground state.", "Learned potentials relaxed some other structures of this formula and put them higher, and DFT didn't calculate them, so one may still be lower."]}, "run_times": {"this_property": ["Our DFT code, r²SCAN single point (20 atoms, 72 k-points): 14 s on 4 vCPUs (AMD EPYC).", "Our DFT code, HSE06 single point with band energies (20 atoms, 40 k-points, bands at 7 k-points): 95 s on 16 vCPUs (AMD EPYC).", "Our DFT code, r²SCAN single point with band energies (20 atoms, 120 k-points, bands at 4 k-points): 5 s on 16 vCPUs (AMD EPYC).", "Our DFT code, r²SCAN DFPT Γ-point phonons, permittivity and Born charges with their ground state (20 atoms, 72 k-points, further k-points of its own for the field's response): 46 s on 16 vCPUs (AMD EPYC).", "pydefect, finite-size charge corrections, 37 runs: 2 to 4 s each on 4 vCPUs (AMD EPYC), summing to 87 s.", "Its runs, timed or not, include those on the perfect crystal, and any on an element, but not those behind its hull of competing phases."]}}